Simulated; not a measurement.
{"formula": "C16H14MnN3O4", "space_group": "P-1", "property": "band gap", "method": {"name": "HSE06, without phonons or spin–orbit coupling, but for the values that name the coupling", "program": "dft", "known_error": ""}, "notes": ["Coordinates of k are in the reciprocal axes of the conventional cell."], "structure": {"cell": {"a": 7.115, "b": 8.969, "c": 12.779, "alpha": 107.67, "beta": 104.1, "gamma": 92.86}, "sites": [["N", "2i", 0.0128, 0.222, 0.1468], ["N", "2i", 0.1469, 0.4404, 0.3636], ["N", "2i", 0.1536, 0.6684, 0.4938], ["H", "2i", 0.0024, 0.6019, 0.1571], ["H", "2i", 0.0159, 0.7919, 0.3821], ["H", "2i", 0.0258, 0.6679, 0.9792], ["H", "2i", 0.15, 0.7472, 0.5719], ["H", "2i", 0.1834, 0.5291, 0.8367], ["H", "2i", 0.2066, 0.3817, 0.1225], ["H", "2i", 0.2241, 0.8656, 0.9929], ["H", "2i", 0.2674, 0.4764, 0.5419], ["H", "2i", 0.2592, 0.0786, 0.6385], ["H", "2i", 0.3753, 0.1381, 0.0474], ["H", "2i", 0.3692, 0.3884, 0.7137], ["H", "2i", 0.4048, 0.6841, 0.2661], ["H", "2i", 0.4574, 0.5392, 0.1513], ["H", "2i", 0.4806, 0.651, 0.0093], ["Mn", "2i", 0.1902, 0.2092, 0.2936], ["C", "2i", 0.0242, 0.501, 0.817], ["C", "2i", 0.0499, 0.3575, 0.1112], ["C", "2i", 0.0624, 0.5418, 0.3089], ["C", "2i", 0.0664, 0.6837, 0.3904], ["C", "2i", 0.1421, 0.8768, 0.912], ["C", "2i", 0.2001, 0.5215, 0.4747], ["C", "2i", 0.2063, 0.0063, 0.2283], ["C", "2i", 0.1844, 0.9796, 0.7583], ["C", "2i", 0.2198, 0.9982, 0.8766], ["C", "2i", 0.281, 0.0945, 0.7285], ["C", "2i", 0.3282, 0.1932, 0.4262], ["C", "2i", 0.3451, 0.1291, 0.9581], ["C", "2i", 0.4125, 0.2688, 0.2695], ["C", "2i", 0.3948, 0.229, 0.8105], ["C", "2i", 0.4271, 0.2457, 0.9265], ["C", "2i", 0.4806, 0.3555, 0.7752], ["O", "2i", 0.0676, 0.8593, 0.6787], ["O", "2i", 0.2122, 0.8735, 0.1877], ["O", "2i", 0.4197, 0.175, 0.5081], ["O", "2i", 0.4381, 0.6952, 0.7434]], "relaxed_in": "r²SCAN+rVV10", "starting_structure": "a measured one from the Crystallography Open Database"}, "values": {"band_gap_eV": 3.39, "gap_type": "direct", "valence_top_at": "zone-boundary point k = (0.5, 0, −0.5)", "conduction_bottom_at": "zone-boundary point k = (0.5, 0, −0.5)", "least_direct_gap_eV": 3.39, "band_gap_with_spin_orbit_eV": 3.39}, "ground_state": {"method": "r²SCAN+rVV10", "program": "dft", "energy_above_hull_meV_per_atom": 228, "band_gap_eV": 2.52, "magnetic_order": "none"}, "notes_on_the_results": {"notes": ["Spin–orbit coupling doesn't change the gap in r²SCAN on this structure, and so is taken not to change HSE06's.", "The remaining notes are on the crystal's structure and ground state.", "Its volume ends 6% smaller than in the measured structure from which it began. The calculation leaves out thermal and zero-point expansion."]}, "run_times": {"this_property": ["HSE06 single point with band energies (76 atoms, 12 k-points, bands at 5 k-points): 61 s on 32 vCPUs (Intel Xeon).", "r²SCAN single point, 2 runs (76 atoms): 10 s (18 k-points) and 62 s (72 k-points) on 16 vCPUs.", "r²SCAN single point with band energies, 3 runs (76 atoms, 18 k-points): from 14 s (bands at 30 k-points) to 1.8 min (bands at 87 k-points) on 16 vCPUs, summing to 2.4 min.", "r²SCAN+SOC single point with band energies (76 atoms, 18 k-points, with a search for the band edges over many further k-points): 37 s on 16 vCPUs (AMD EPYC).", "Together these used 99 vCPU-minutes.", "Of these, the runs added for a study of the band edges with spin–orbit coupling (methods run: r²SCAN, r²SCAN+SOC) used 67 vCPU-minutes.", "A calculation may also rest on runs that weren't added for it."]}}